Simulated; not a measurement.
{"property": "adsorption energy", "adsorbate": "CdMe2", "adsorbate_name": "dimethylcadmium", "adsorbate_formula": "C2H6Cd", "surface": "bare Cu(111)", "series": ["Adsorption of CdMe2 on the metals, nitrides and oxides that meet in selective deposition, changing the surface"], "definition": "The energy of the slab with one adsorbate, less those of the relaxed clean slab and the free adsorbate, so that a negative one means binding. It has no zero-point, thermal or spin–orbit term.", "method": "Plane-wave PAW DFT, with a dipole correction and Gaussian smearing of 0.2 eV, extrapolated to none. r²SCAN+rVV10 relaxed the slabs at a cutoff of 570 eV with a shifted 2×2 mesh, and their energies are single points with a shifted 4×4 mesh. rev-vdW-DF2 and vdW-DF2 each relaxed the lowest structure and its references again, with no search of its own (so a looser form may be lower in it) and with the slab scaled to its own lattice, at 510 eV (570 for vdW-DF2). The free adsorbate is in a box, at Γ with 0.01 eV of smearing, relaxed from a conformer that the learned potential OrbMol chose. The DFT code's cutoffs are the middle of a smooth edge, and its single points have its search for lower electronic states. The slab's runs have no spin.", "slab": "The slab was cut from the bulk crystal, with 4 atomic layers. The lowest 2 are held at the bulk's places. Its cell has 64 Cu, and one adsorbate on one side, which is 1.14 per nm².", "search": "The learned potential PET-MAD with D3 and another learned potential proposed poses from 240 starts and 48 further moves. DFT took a few steps in 10 trials, and went on to relax 5. The search was for the whole molecule, and didn't look for its reactions, whose products may lie much lower. Starts were put in contact, so a barrier may lie between the gas and a structure here.", "known_errors": "Against 16 measured energies of NH₃ and small organic molecules on Cu, Ag, Au and Pt, r²SCAN+rVV10 failed our check. It missed them by 0.22 eV on average (31% of their mean), always binding too strongly, and changes between like cases by 0.22 eV (42%). The other methods' errors in the energies were 11% in rev-vdW-DF2, 34% in vdW-DF2 and 55% in RPBE (4 cases). None of those adsorbates had Cd. Against the RPA on its own structures, on Cu, Ru, Mo and TiN, r²SCAN+rVV10 bound molecules more strongly by 0.42 eV on average (44%, in 38 cases), and atoms and radicals by 0.45 eV (12%, in 17). rev-vdW-DF2 did so by 21% and 13%. In 70 random cases, two searches that were at least as thorough as this one differed by over 0.05 eV in five (by up to 1.2 eV, or about 50%), and in a sixth only one of them found a minimum with the molecule whole. So a lower structure is missed in a few per cent or more. In 25 cases, 1.3 to 2 times the area moved the energy by 0.02 eV on average (1%), and 0.19 at most. On ten metallic faces two more held layers moved CO's and O's energies by 0.06 eV on average (2%), and by 0.13 at most.", "adsorption_energy_eV": {"r²SCAN+rVV10": -0.89, "rev-vdW-DF2": -0.58, "vdW-DF2": -0.4}, "agreement": "The 3 functionals agree on the sign. They span 0.49 eV, or 55% of r²SCAN+rVV10's value.", "lower_product_from_another_start": {"about": "So in r²SCAN+rVV10 the whole adsorbate is at best metastable. The barrier to this wasn't calculated and may be high, and other products may lie lower.", "binding": "It is split into CH3Cd (bonded to the surface's Cu) and CH3 (bonded to the surface's Cu). Within the adsorbate 1 Cd–C bond opened.", "energy_from_the_same_zero_eV": {"r²SCAN+rVV10": -1.68, "rev-vdW-DF2": -1.21, "vdW-DF2": -0.64}}, "log10_of_the_desorption_rate_per_s": {"about": "Only an estimate, which takes the binding energy for the barrier. Its prefactor of 1e16 per second is assumed, and could be off by two or three powers of ten. Each 0.1 eV of error in the energy is about another, and r²SCAN+rVV10 mostly binds too strongly, so the true rate is probably higher, and may lie outside the range. A reaction may come first.", "150 °C": {"r²SCAN+rVV10": 5, "range_over_the_functionals": [5, 11]}, "300 °C": {"r²SCAN+rVV10": 8, "range_over_the_functionals": [8, 12]}}, "in_r²SCAN+rVV10": {"geometry": {"about": "A bond here is a distance within 0.4 Å of the sum of two covalent radii, or 0.3 Å with H.", "binding": "Its Cd is bonded to 3 Cu of the surface, in a hollow with an atom of the next layer beneath it.", "bonds_to_the_surface": {"adsorbate Cd (which had bonds to 2 C) to surface Cu": {"ang": [2.76, 2.77, 3.02], "bond_index_ICOBI": [0.06, 0.06, 0.04]}}, "height_of_its_lowest_Cd_over_the_outermost_Cu_ang": 2.45, "its_most_changed_bonds_free_and_adsorbed_ang": {"Cd–C": [[2.111, 2.167], [2.111, 2.163]]}, "angles_free_and_adsorbed_deg": {"at its bonded Cd": [[180.0], [154.3]]}, "largest_move_in_the_slab_but_for_H_ang": {"Cu": 0.03}, "shortest_distance_to_its_periodic_images_ang": 4.72}, "parts_of_the_energy_eV": {"straining_the_slab": 0.01, "straining_the_adsorbate": 0.21, "between_its_periodic_images_without_the_slab": 0.0, "joining_the_two_in_those_shapes": -1.11}, "rVV10's_term_within_the_whole_eV": -0.42, "bader_charges_e": {"net_on_the_adsorbate's_atoms": -0.03, "at_its_closest_bonds_before_and_after": {"adsorbate Cd (which had bonds to 2 C)": [0.72, 0.65], "surface Cu": [-0.03, -0.01]}}, "dipole_of_the_free_adsorbate_debye": 0.0, "work_function_clean_and_covered_eV": [4.93, 4.53], "d_band_centre_of_the_clean_site_from_the_fermi_level_eV": {"Cu": -2.61}, "other_relaxed_structures": [{"binding": "Its Cd is bonded to 3 Cu of the surface, in a hollow with no atom of the next layer beneath it.", "closest_bonds": ["adsorbate Cd (which had bonds to 2 C) to surface Cu, 2.75 Å", "adsorbate Cd (which had bonds to 2 C) to surface Cu, 2.75 Å"], "energy_from_the_same_zero_eV": -0.89}], "structure": {"about": "In Å, from the slab's nearest atom, with z along the outward normal.", "cell_ang": [[10.07, 0.0, 0.0], [-5.035, 8.721, 0.0], [0.0, 0.0, 27.0]], "adsorbate": ["Cd 3.82 0.42 2.46", "C 5.92 0.56 2.96", "H 6.53 -0.25 2.54", "H 6.34 1.52 2.67", "H 5.95 0.48 4.05", "C 1.71 0.31 2.92", "H 1.69 0.12 4.00", "H 1.16 -0.50 2.43", "H 1.20 1.26 2.72"], "nearest_atoms_of_the_slab": ["Cu 0.00 0.00 0.00", "Cu 6.31 2.20 0.01", "Cu 7.58 0.00 0.00", "Cu 5.06 0.00 0.03", "Cu 2.52 0.00 0.05", "Cu 1.27 2.20 0.01", "Cu 1.27 -2.19 0.00", "Cu 3.79 2.19 0.01", "Cu 6.31 -2.18 0.01", "Cu 3.79 -2.18 0.02", "Cu 8.83 2.19 0.01", "Cu -1.25 -2.18 0.02"]}}, "as_the_other_functionals_relaxed_it": {"rev-vdW-DF2": {"lattice_longer_by_percent": 1.3, "binding": "Its Cd is bonded to 2 Cu of the surface.", "bond_from_its_Cd_to_Cu_ang": 2.86}, "vdW-DF2": {"lattice_longer_by_percent": 5.4, "binding": "No atom of it is within bonding distance of the surface, and it has no ordinary hydrogen bond.", "distance_from_its_Cd_to_Cu_ang": 3.57}}, "orbital_levels_from_the_vacuum_eV": {"about": "An empty level within 1.2 eV of the vacuum is left out.", "r²SCAN+rVV10": {"free_adsorbate": {"highest_filled": -5.94}}}, "runs_below": "They are those on the slab with its adsorbate, and any that ran out of memory. The references' had like inputs, and are left out with their warnings. The first steps were stopped after six on purpose, which the DFT code can call a failure.", "run_times": ["relaxations with a learned potential, and not DFT (73 atoms): 11 s on one shared H100.", "search for poses with the learned potential PET-MAD-S 1.6.0 and D3 (73 atoms): 1,285 s on 16 vCPUs (AMD EPYC).", "r²SCAN+rVV10 first steps from several poses in the DFT code, 3 runs (73 atoms): 539 to 989 s each on 8 vCPUs (AMD EPYC).", "r²SCAN+rVV10 relaxation, 4 runs (73 atoms): 95 to 1,013 s each on 8 vCPUs (AMD EPYC, Intel Xeon).", "r²SCAN+rVV10 single point, 4 runs (73 atoms): 255 to 405 s each on 16 vCPUs (AMD EPYC, Intel Xeon).", "rev-vdW-DF2 relaxation, 2 runs (73 atoms): 201 to 427 s each on 8 vCPUs (AMD EPYC).", "rev-vdW-DF2 single point, 2 runs (73 atoms): 75 to 91 s each on 16 vCPUs (AMD EPYC).", "vdW-DF2 relaxation, 2 runs (73 atoms): 416 to 938 s each on 8 vCPUs (AMD EPYC, Intel Xeon).", "vdW-DF2 single point, 2 runs (73 atoms): 111 to 120 s each on 16 vCPUs (AMD EPYC)."]}